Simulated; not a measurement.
{"formula": "MgRh4CuGa2", "space_group": "P4/mmm", "property": "electric field gradients and quadrupole couplings", "method": {"name": "r²SCAN", "program": "dft", "known_error": "In our tests on 74 crystals, 83 quadrupole couplings of various elements lay typically 10% from the measured ones, and within 25% four times in five, though small ones can be far off."}, "notes": ["The gradients are for atoms at rest. Vzz is the tensor's principal value of largest size. A coupling is the size of eQVzz/h, for the isotope's tabulated quadrupole moment Q (Stone, IAEA, INDC(NDS)-0833, 2021). A site's number counts its element's sites in the structure's order."], "caution": "Some of these results are doubtful; see the notes after them.", "values": {"sites": {"Mg": {"Vzz_1e21_V_per_m2": -0.09, "asymmetry": 0.0, "isotope": "25Mg", "quadrupole_coupling_size_MHz": 0.421, "highest_NQR_line_MHz": 0.126}, "Rh": {"Vzz_1e21_V_per_m2": -0.66, "asymmetry": 0.72}, "Cu": {"Vzz_1e21_V_per_m2": 0.38, "asymmetry": 0.0, "Vzz_axis": "along c", "isotope": "63Cu", "quadrupole_coupling_size_MHz": 2.04, "highest_NQR_line_MHz": 1.02}, "Ga1": {"Vzz_1e21_V_per_m2": -0.84, "asymmetry": 0.0, "isotope": "69Ga", "quadrupole_coupling_size_MHz": 3.49, "highest_NQR_line_MHz": 1.75}, "Ga2": {"Vzz_1e21_V_per_m2": 0.85, "asymmetry": 0.0, "isotope": "69Ga", "quadrupole_coupling_size_MHz": 3.53, "highest_NQR_line_MHz": 1.77}}}, "structure": {"cell": {"a": 4.24, "c": 5.99}, "sites": [["Mg", "1a", 0, 0, 0], ["Rh", "4i", 0, 0.5, 0.2566], ["Cu", "1d", 0.5, 0.5, 0.5], ["Ga", "1b", 0, 0, 0.5], ["Ga", "1c", 0.5, 0.5, 0]], "relaxed_in": "r²SCAN", "starting_structure": "a calculated one from the Open Quantum Materials Database"}, "ground_state": {"method": "r²SCAN", "program": "dft", "energy_above_hull_meV_per_atom": 10, "magnetic_order": "none"}, "notes_on_the_results": {"notes": ["By Löwdin's projections, Cu's d orbitals hold 9.68 electrons, and dxy + dx²−y² − (dxz + dyz)/2 − dz² is 0.00, with z along the axis of Vzz. These counts move charge from anions to cations, so they compare only between sites with like neighbours, and to about 0.03 electron. A positive imbalance makes Vzz more positive, but uneven p orbitals, which aren't counted, often outweigh it.", "At Mg, Rh, Ga1 and Ga2, a coarser mesh of k-points may change the gradient by up to a quarter, or by 0.04 × 10²¹ V/m² where it is small."]}, "run_times": {"this_property": ["r²SCAN single point with electric field gradients (8 atoms, 3,528 k-points): 18 s on 16 vCPUs (AMD EPYC).", "r²SCAN single point with electric field gradients (8 atoms, 1,694 k-points): 31 s on 4 vCPUs (AMD EPYC).", "r²SCAN single point (8 atoms, 810 k-points): 24 s on 4 vCPUs (AMD EPYC).", "Together these used 8.5 vCPU-minutes."]}}